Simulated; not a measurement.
{"formula": "LuB2", "space_group": "P6/mmm", "property": "relaxed structure and ground state", "method": {"name": "optB88-vdW", "program": "VASP 6.6.1", "in_general": "The crystal is relaxed with density functional theory in VASP, a plane-wave PAW code, using optB88-vdW, a nonlocal van der Waals functional, with spin. DFT starts from a learned potential's guess (PET-MAD or PET-OMat) where that lies near the starting structure, and from the starting structure too where the guess goes far. A few collinear magnetic orders are tried wherever a moment survives, and the relaxation keeps the starting symmetry unless such an order lowers it. All this is at 0 K, for perfectly ordered crystals, without zero-point energy, spin–orbit coupling or a Hubbard U. VASP gives the energies, forces and stresses, and our own optimiser moves the atoms and the cell, with the stress corrected for the finite cutoff."}, "structure": {"cell": {"a": 3.232, "c": 3.708}, "sites": [["Lu", "1a", 0, 0, 0], ["B", "2d", "1/3", "2/3", 0.5]], "relaxed_in": "optB88-vdW", "starting_structure": "a measured one from the Crystallography Open Database", "before_relaxation": {"space_group": "P6/mmm", "cell": {"a": 3.244, "c": 3.706}, "sites": [["Lu", "1a", 0, 0, 0], ["B", "2d", "1/3", "2/3", 0.5]]}}, "values": {"volume_Å3_per_atom": 11.18, "density_g_per_cm3": 9.73, "formation_energy_eV_per_atom": -0.72, "band_gap_eV": 0.0, "magnetic_order": "none"}, "measured": ["Measured at an unlisted temperature: a = 3.244 Å and c = 3.706 Å (High Temperatures-High Pressures 22, 453, 1990; COD 1510749). The relaxed volume is 0.7% smaller."], "notes_on_the_results": {"notes": ["Relaxed LuB₂: space group P6/mmm, 3 atoms in the primitive cell, 11.18 Å³ per atom, 9.73 g/cm³", "Neighbours: Lu has 12 B at 2.63 Å and 6 Lu at 3.23 Å. B has 3 B at 1.87 Å and 6 Lu at 2.63 Å.", "Formation energy: −0.720 eV per atom, from hcp Lu (space group P6_3/mmc) and α-rhombohedral B (space group R-3m).", "Magnetism: no moments. No lower state came from starting with parallel spins.", "Band gap (optB88-vdW): none, so it is a metal. The density of states at the Fermi level, averaged over about 0.1 eV, is 0.29 per eV per atom."]}, "run_times": {"this_calculation": ["VASP, optB88-vdW single point, 3 runs (3 atoms, light settings): from 15 s (900 k-points) to 25 s (180 k-points, spin-polarised) on 16 vCPUs, summing to 64 s.", "The learned potential PET-OMat, finite-difference Hessian to precondition DFT's relaxation, 2 runs (3 atoms): 9 to 11 s each on 4 vCPUs (AMD EPYC).", "VASP, optB88-vdW relaxation, 2 runs (3 atoms, 3 steps): 35 s (648 k-points) and 92 s (4,046 k-points) on 16 vCPUs.", "VASP, optB88-vdW single point with band energies (3 atoms, 1,584 k-points, bands at 248 k-points): 33 s on 16 vCPUs (AMD EPYC).", "Together these used 61 vCPU-minutes."]}}